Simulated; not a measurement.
{"reaction": "[Ru(H₂O)₆]³⁺ + C₄H₄NO₂⁻ ⇌ [Ru(C₄H₄NO₂)(H₂O)₅]²⁺ + H₂O", "what": "Binding of C₄H₄NO₂⁻, to give Ru(III) with 1 × succinimidate, at a net charge of +2", "ligand": {"name": "succinimidate", "as_a_neutral_molecule": "C₄H₅NO₂", "SMILES_without_its_movable_protons,_and_with_its_donors_numbered": "[O:2]=C1CCC(=[O:3])[N-:1]1"}, "about": "An equilibrium in water at 25 °C and infinite dilution, of the sort that decides what wet etches, cleans and polishes dissolve and keep in solution. A complex here has one central atom, and is given in its lowest form found, with whatever number of bound waters that has. Ions and ligands are crossed to fill series, so many of these species would really precipitate, polymerise or react further, or form too slowly to be seen, and none of that is considered.", "series": ["Binding of C₄H₄NO₂⁻, to give M(III) with 1 × succinimidate, at a net charge of +2", "Binding of L, with a charge of −1, to give Ru(III) with 1 × L, at a net charge of +2", "Binding of C₄H₄NO₂⁻, to give Ru(III) with n × succinimidate, at a net charge of +3 − n"], "method": {"solvent": "There are two models of the water, both inside a continuum. The fuller one gives each solute 12 explicit outer waters, beyond any that are bound to its centre. The other has no outer waters. The continuum has no hydrogen bonds, and hydrates small or highly charged ions too weakly, so without outer waters a reaction that neutralises charge is often too favourable by many powers of ten.", "structures": "The learned potential OrbMol-v2, with a cheap continuum and corrections from DFT, searched the number of bound waters, the donors, the protons' places, the shape and the conformation. The lowest forms were then relaxed in B3LYP-D4 by PySCF, in C-PCM water with SMD's radii, with def2-SVP on H to F, def2-TZVP on heavier atoms (less the main groups' f functions), and diffuse functions on N, chalcogens and halogens. They were ranked by their free energy in ωB97M-V, the main method, less 8 kJ/mol for each bound water, which is our estimate of its gain from outer waters. The lowest was given outer waters, as were any close second and any likely form with one or two more bound waters, which may last only among outer ones. The lowest of those was then taken, by that method and the potential's vibrations, or by DFT's own where those were in doubt. It's used in every method. The model with no outer waters uses the form from which that cluster was begun, which needn't be its own lowest. Except under its clusters, a species is described below as it is with no outer waters.", "outer_waters": "The learned potential searched about 250 arrangements of the outer waters on that form, and B3LYP-D4 relaxed the whole of the likeliest cluster in which the solute keeps its protons and ligands. Its vibrations are from one-sided differences of DFT's forces, less the potential's estimate of their anharmonic error. A solute X has the chemical potential of X(H₂O)₁₂, less that of (H₂O)₁₂ at a twelfth of the liquid's concentration. One minimum so stands for the liquid's many arrangements. Bound waters may come off as it relaxes, which leaves more than 12 outer ones, and those further ones are subtracted at water's own chemical potential. The solute's conformation isn't searched again among the waters, so it may keep an inner hydrogen bond that they would really open. A free ligand, or an ion with only water's ligands, usually has the mean of two or three independent searches. Any CCSD(T) value with outer waters is ωB97M-V's, plus what CCSD(T) changes in the reaction without them, in which each proton is for this counted as H₃O⁺ less H₂O. There is none if a species has another form among the waters.", "free_energies": "All methods share the terms for nuclear motion: a rigid rotor with B3LYP-D4's unscaled harmonic vibrations, from differences of its forces, with Grimme's free-rotor entropy for modes under about 100 cm⁻¹. Small imaginary wavenumbers, which waters' nearly free turns often give, count as real. The terms include the spin's multiplicity and the symmetry number, which for a complex and its clusters is that of its donors on the nearest ideal polyhedron, halved if it's chiral and its ligand isn't. A linear complex has the whole molecule's, if that is larger. Other forms, conformers and orbital degeneracy aren't counted. Solutes are at 1 mol/L, and water is the pure liquid.", "energies": "Final energies are single points by PySCF, in the def2-TZVPD basis with density fitting, in SMD's continuum of water at 25 °C, with SMD18's radii for Br and I and at least 2 Å for each metal. Elements past Kr have def2's scalar-relativistic core potentials, and there is no other relativity, no spin–orbit coupling and no counterpoise correction. The second continuum is C-PCM, with 1.2 times the van der Waals radii (1.32 Å for H, and at least 2.4 Å for metals) and no surface tensions. The values in a vacuum are on the same structures. There most ions with two or more negative charges don't bind their last electrons, which only the basis holds in. Open shells are unrestricted. Several fillings of the centre's open shell were tried where its levels lie close.", "water": "With outer waters, a water molecule's chemical potential is the step from (H₂O)₁₂ to (H₂O)₁₃, by the means of about 16 searches of each. Without them, it's that of one molecule in the continuum, at 55.34 mol/L.", "properties": "Charges, spins and Wiberg's bond orders are of ωB97M-V's orbitals in SMD, in intrinsic atomic orbitals that are built on the free atoms' Hartree–Fock orbitals. The frontier levels are that calculation's too, where the lowest empty one is often a diffuse state, and the dipole is about the centre of mass.", "tests": "Of 464 species that were searched again with twice the starts, 13 came out over 14 kJ/mol lower with outer waters, which is 2.5 powers of ten in a constant, and 13 as much higher. The largest fall was 25 kJ/mol. Of 925 searches of outer waters on ions that had several, 1 ended over 25 kJ/mol above their middle one, or the lower of two. Such a stray is left out, but wouldn't be noticed in a complex with a ligand, which nearly always has only one. In 189 reactions with no outer waters, ωB97M-V/def2-QZVPPD was 2.9 kJ/mol from the main method on average (4.2% of their free energies' mean size). In 189 reactions with no outer waters, ωB97M-V by Psi4 was 0.9 kJ/mol from the main method on average (1.3% of their free energies' mean size).", "runs": "The runs below include those on rival forms, whose warnings needn't apply to the forms that are used."}, "doubts": ["Some of these results are doubtful; see the notes after them."], "results": [{"model": "with 12 outer waters", "equation": "[Ru(H₂O)₆]³⁺ + C₄H₄NO₂⁻ ⇌ [Ru(C₄H₄NO₂)(H₂O)₅]²⁺ + H₂O", "known_error": "Against 553 binding constants that were measured, or follow from measured constants, ωB97M-V's values with 12 outer waters were 2.5 powers of ten off on average (50% of their mean size), with a mean error of +1.8. The other methods' average misses were: PBE0-D3(BJ) 3.3, r²SCAN-D4 2.9, CCSD(T) 2.5 (on 131). Between like-charged cases that differ only in the ion or the ligand, the 2741 changes were off by 67% of their measured mean size, and 92% of the 1754 of a power of ten or more had the right sign. Within one oxidation state, the 2708 changes were off by 67% of their measured mean size, and 92% of the 1736 of a power of ten or more had the right sign. The check of ωB97M-V, whose marks were 2 powers of ten, 50% and 85%, was missed. For the 270 with a ligand that we class, like this one, as binding by one donor, the mean error was +0.3, with a standard deviation of 1.9. For the 51 with this case's charges, the mean error was +0.3, with a standard deviation of 2.1. Too few have this ion or this ligand to give an error for those.", "scatter": "Independent searches of one solute's outer waters scatter by about 6 kJ/mol, which here is a standard deviation of about 1.3 in the value.", "log₁₀ K of binding": {"ωB97M-V": 14.3, "PBE0-D3(BJ)": 15.7, "r²SCAN-D4": 15.3}, "agreement": "The 3 methods agree in sign, and span 1.4, or 10% of ωB97M-V's value. They share the structures and the model of the water, whose errors aren't in that spread."}, {"model": "with no outer waters", "equation": "[Ru(H₂O)₆]³⁺ + C₄H₄NO₂⁻ ⇌ [Ru(C₄H₄NO₂)(H₂O)₅]²⁺ + H₂O", "known_error": "Against 553 binding constants that were measured, or follow from measured constants, ωB97M-V's values with no outer waters were 9.3 powers of ten off on average (185% of their mean size), with a mean error of +9.3. The other methods' average misses were: PBE0-D3(BJ) 10.0, r²SCAN-D4 10.1, LC-ωPBE-D3(BJ) 10.4, CCSD(T) 9.1 (on 188). Between like-charged cases that differ only in the ion or the ligand, the 2741 changes were off by 121% of their measured mean size, and 93% of the 1754 of a power of ten or more had the right sign. Within one oxidation state, the 2708 changes were off by 120% of their measured mean size, and 93% of the 1736 of a power of ten or more had the right sign. The check of ωB97M-V, whose marks were 2 powers of ten, 50% and 85%, was missed. For the 270 with a ligand that we class, like this one, as binding by one donor, the mean error was +6.9, with a standard deviation of 5.1. For the 51 with this case's charges, the mean error was +10.5, with a standard deviation of 5.4. Too few have this ion or this ligand to give an error for those.", "log₁₀ K of binding": {"ωB97M-V": 23.0, "PBE0-D3(BJ)": 25.5, "r²SCAN-D4": 25.9, "LC-ωPBE-D3(BJ)": 24.8}, "agreement": "The 4 methods agree in sign, and span 2.9, or 13% of ωB97M-V's value. They share the structures and the model of the water, whose errors aren't in that spread.", "in_another_continuum": {"ωB97M-V in C-PCM": 34.0}}], "free_energy's_parts_kJ_per_mol": {"ωB97M-V energy in a vacuum": -1458.8, "ωB97M-V SMD solvation": 1314.1, "B3LYP-D4 nuclear motion, with spin and symmetry": 13.2, "total with no outer waters": -131.5, "ωB97M-V change to the model with outer waters": 50.0, "total with 12 outer waters": -81.5}, "species": [{"species": "[Ru(H₂O)₆]³⁺", "spin": "doublet", "spins_tried": ["doublet"], "ωB97M-V_⟨S²⟩": 0.752, "coordination_number": 6, "shape": "octahedral", "bonds_to_the_centre": [{"donor": "H₂O", "B3LYP-D4_lengths_Å": [2.025, 2.026, 2.033, 2.034, 2.084, 2.084], "ωB97M-V_bond_orders": [0.41, 0.41, 0.41, 0.41, 0.35, 0.35]}], "ωB97M-V_charges_e": {"Ru": 1.47, "H₂O, on average": 0.26}, "ωB97M-V_spin_on_the_centre": 0.92, "most_positive_proton": {"on": "O", "ωB97M-V_charge_e": 0.459, "B3LYP-D4_bond_length_Å": 0.975}, "ωB97M-V_levels_eV": {"highest filled": -10.667, "lowest empty": -1.834}, "ωB97M-V_dipole_D": 0.03, "ωB97M-V_SMD_solvation_energy_kJ_per_mol": -1990.6, "B3LYP-D4_zero_point_energy_kJ_per_mol": 409.2, "symmetry_number": 24, "searched": {"relaxations by the learned potential": 396, "constitutions ranked by DFT": 6, "forms that DFT began to relax": 10}, "its_clusters_with_outer_waters": [{"hydrogen_bonds_given_to_the_outer_waters": 12, "hydrogen_bonds_taken_from_them": 2, "ωB97M-V_charge_on_them_e": 0.99, "B3LYP-D4_bonds_to_the_centre_Å": {"H₂O": [2.018, 2.02, 2.039, 2.05, 2.105, 2.11]}, "ωB97M-V_chemical_potential_less_that_with_no_outer_waters_kJ_per_mol": -108.7}, {"hydrogen_bonds_given_to_the_outer_waters": 12, "hydrogen_bonds_taken_from_them": 2, "ωB97M-V_charge_on_them_e": 0.98, "B3LYP-D4_bonds_to_the_centre_Å": {"H₂O": [2.026, 2.027, 2.041, 2.057, 2.096, 2.103]}, "ωB97M-V_chemical_potential_less_that_with_no_outer_waters_kJ_per_mol": -104.3}, {"hydrogen_bonds_given_to_the_outer_waters": 12, "hydrogen_bonds_taken_from_them": 2, "ωB97M-V_charge_on_them_e": 1.02, "B3LYP-D4_bonds_to_the_centre_Å": {"H₂O": [2.021, 2.027, 2.031, 2.058, 2.094, 2.121]}, "ωB97M-V_chemical_potential_less_that_with_no_outer_waters_kJ_per_mol": -104.6}]}, {"species": "C₄H₄NO₂⁻", "spin": "singlet", "ωB97M-V_most_negative_donor's_charge_e": -0.7, "ωB97M-V_levels_eV": {"highest filled": -9.296, "lowest empty": 1.234}, "ωB97M-V_dipole_D": 8.16, "ωB97M-V_SMD_solvation_energy_kJ_per_mol": -280.3, "B3LYP-D4_zero_point_energy_kJ_per_mol": 205.7, "symmetry_number": 2, "searched": {"relaxations by the learned potential": 132, "constitutions ranked by DFT": 1, "forms that DFT began to relax": 1}, "its_clusters_with_outer_waters": [{"hydrogen_bonds_given_to_the_outer_waters": 0, "hydrogen_bonds_taken_from_them": 6, "ωB97M-V_charge_on_them_e": -0.41, "ωB97M-V_chemical_potential_less_that_with_no_outer_waters_kJ_per_mol": -4.5}, {"hydrogen_bonds_given_to_the_outer_waters": 0, "hydrogen_bonds_taken_from_them": 6, "ωB97M-V_charge_on_them_e": -0.41, "ωB97M-V_chemical_potential_less_that_with_no_outer_waters_kJ_per_mol": -7.5}, {"hydrogen_bonds_given_to_the_outer_waters": 0, "hydrogen_bonds_taken_from_them": 6, "ωB97M-V_charge_on_them_e": -0.41, "ωB97M-V_chemical_potential_less_that_with_no_outer_waters_kJ_per_mol": -3.2}]}, {"species": "[Ru(C₄H₄NO₂)(H₂O)₅]²⁺", "spin": "doublet", "spins_tried": ["doublet"], "ωB97M-V_⟨S²⟩": 0.752, "coordination_number": 6, "shape": "octahedral", "opposite_each_other": ["H₂O and H₂O", "H₂O and H₂O", "H₂O and amide N of C₄H₄NO₂"], "bonds_to_the_centre": [{"donor": "amide N of C₄H₄NO₂", "B3LYP-D4_lengths_Å": [2.071], "ωB97M-V_bond_orders": [0.48]}, {"donor": "H₂O", "B3LYP-D4_lengths_Å": [2.029, 2.031, 2.035, 2.035, 2.135], "ωB97M-V_bond_orders": [0.42, 0.42, 0.4, 0.4, 0.27]}], "ωB97M-V_charges_e": {"Ru": 1.37, "C₄H₄NO₂": -0.4, "H₂O, on average": 0.21}, "ωB97M-V_spin_on_the_centre": 0.93, "most_positive_proton": {"on": "O", "ωB97M-V_charge_e": 0.456, "B3LYP-D4_bond_length_Å": 0.974}, "ωB97M-V_levels_eV": {"highest filled": -9.856, "lowest empty": -1.448}, "ωB97M-V_dipole_D": 12.4, "ωB97M-V_SMD_solvation_energy_kJ_per_mol": -926.0, "B3LYP-D4_zero_point_energy_kJ_per_mol": 550.4, "symmetry_number": 4, "searched": {"relaxations by the learned potential": 440, "constitutions ranked by DFT": 34, "forms that DFT began to relax": 16}, "B3LYP-D4_harmonic_wavenumbers_cm⁻¹": "80i 45 62 102 111 138 149 155 168 182 187 195 219 264 273 284 288 319 382 387 398 433 443 478 484 512 524 531 571 580 581 609 667 690 748 776 785 798 825 835 925 1004 1012 1022 1055 1072 1150 1223 1252 1274 1312 1390 1391 1404 1495 1528 1592 1595 1598 1638 1730 2853 2882 3074 3078 3125 3133 3693 3700 3719 3748 3754 3772 3777 3791", "B3LYP-D4_atoms_Å": "Ru 0.000 0.000 0.000; O 0.180 0.464 3.295; C -0.163 1.486 2.686; C -0.482 2.805 3.346; C -0.774 3.739 2.174; C -0.666 2.844 0.964; O -0.885 3.209 -0.199; N -0.297 1.568 1.320; H 0.373 3.113 3.966; H -1.343 2.661 4.018; H -0.043 4.556 2.070; H -1.776 4.193 2.197; O 0.927 -1.079 1.450; O -0.925 1.040 -1.477; O 1.809 0.763 -0.535; O 0.346 -1.590 -1.383; O -1.787 -0.799 0.558; H -0.935 2.017 -1.197; H 0.774 -2.039 1.450; H 0.669 -0.670 2.343; H -0.558 0.943 -2.373; H 2.195 0.443 -1.370; H 1.938 1.728 -0.498; H -0.432 -1.842 -1.910; H 0.657 -2.413 -0.968; H -2.480 -0.191 0.874; H -2.205 -1.429 -0.056", "its_clusters_with_outer_waters": [{"hydrogen_bonds_given_to_the_outer_waters": 8, "hydrogen_bonds_taken_from_them": 3, "ωB97M-V_charge_on_them_e": 0.65, "B3LYP-D4_bonds_to_the_centre_Å": {"amide N of C₄H₄NO₂": [2.079], "H₂O": [2.017, 2.027, 2.03, 2.046, 2.147]}, "ωB97M-V_chemical_potential_less_that_with_no_outer_waters_kJ_per_mol": -70.0}], "the_first_cluster's_B3LYP-D4_atoms_Å": "Ru 0.000 0.000 0.000; O -0.595 0.766 3.196; C -1.006 1.632 2.417; C -1.702 2.903 2.845; C -1.984 3.621 1.529; C -1.469 2.664 0.487; O -1.578 2.856 -0.742; N -0.890 1.563 1.043; H -1.043 3.458 3.529; H -2.611 2.635 3.405; H -1.450 4.578 1.422; H -3.050 3.816 1.340; O 0.905 -0.689 1.700; O -0.897 0.587 -1.723; O 1.617 1.150 -0.363; O 0.977 -1.611 -1.030; O -1.611 -1.157 0.416; H -1.169 1.540 -1.621; H 0.994 -1.685 1.694; H 0.383 -0.352 2.479; H -0.447 0.425 -2.603; H 2.264 0.832 -1.051; H 1.630 2.153 -0.252; H 0.478 -2.004 -1.795; H 1.141 -2.347 -0.378; H -2.471 -0.661 0.596; H -1.811 -1.902 -0.221; O -4.248 1.878 -1.233; H -4.314 1.413 -2.081; H -3.383 2.328 -1.261; O -1.408 1.121 -6.032; H -1.181 0.838 -6.932; H -1.365 2.091 -6.062; O 1.191 -3.224 1.082; H 1.982 -3.764 1.323; H 0.411 -3.835 1.044; O -0.334 -2.505 -3.206; H 0.118 -3.182 -3.732; H -0.217 -1.648 -3.688; O 3.394 -4.713 1.762; H 3.889 -4.330 2.504; H 4.044 -4.779 1.045; O -3.815 0.169 0.875; H -4.012 0.758 0.103; H -4.592 -0.404 0.965; O 1.687 3.718 0.036; H 2.582 4.076 -0.068; H 1.114 4.256 -0.566; O -0.109 5.084 -1.520; H 0.080 5.075 -2.471; H -0.786 4.387 -1.386; O -2.104 -3.156 -1.250; H -1.569 -2.967 -2.058; H -3.022 -3.254 -1.544; O -1.010 -4.779 0.732; H -1.458 -4.273 0.016; H -1.630 -4.763 1.477; O 0.109 0.024 -4.085; H -0.399 0.442 -4.829; H 1.046 0.216 -4.248; O 3.148 -0.203 -2.047; H 3.052 -0.026 -2.996; H 2.490 -0.904 -1.845"}], "notes_on_the_results": {"doubts": ["C₄H₄NO₂⁻: In a cluster with outer waters: It has an imaginary wavenumber of 110i cm⁻¹, which was counted as real, so it may not be a minimum."]}, "run_times": ["a search by a learned potential (OrbMol-v2, with a cheap continuum), with single points by B3LYP-D4 in C-PCM water in PySCF, 4 runs (3 to 19 atoms): 18 to 195 s each on 8 vCPUs (AMD EPYC).", "relaxation of the likeliest forms by B3LYP-D4 in C-PCM water, in PySCF, 2 runs (19 atoms): 747 to 863 s each on 8 vCPUs (AMD EPYC).", "a search by a learned potential (OrbMol-v2, with a cheap continuum), with single points and forces by B3LYP-D4 in C-PCM water in PySCF (19 atoms): 160 s on 8 vCPUs (Intel Xeon).", "relaxation of the likeliest forms by B3LYP-D4 in C-PCM water, in PySCF, 2 runs (3 to 11 atoms): 17 to 37 s each on 4 vCPUs (AMD EPYC).", "vibrations by B3LYP-D4 in C-PCM water, in PySCF, 2 runs (3 to 11 atoms): 5 to 181 s each on 4 vCPUs (AMD EPYC).", "def2-TZVPD single points in PySCF, in four functionals in SMD water, and in ωB97M-V also in C-PCM and a vacuum, 6 runs (3 to 19 atoms): 11 to 653 s each on 4 vCPUs (AMD EPYC, Intel Xeon).", "vibrations by B3LYP-D4 in C-PCM water, in PySCF, 2 runs (19 to 27 atoms): 388 to 1,579 s each on 16 vCPUs (AMD EPYC).", "a search of outer waters by a learned potential (OrbMol-v2, with a cheap continuum), 7 runs (47 to 63 atoms): 652 to 1,204 s each on 32 vCPUs (AMD EPYC, Intel Xeon).", "relaxation with outer waters by B3LYP-D4 in C-PCM water, in PySCF, 6 runs (47 to 55 atoms): 561 to 1,447 s each on 16 vCPUs (AMD EPYC, Intel Xeon).", "vibrations with outer waters by B3LYP-D4 in C-PCM water, in PySCF, 17 runs (47 to 63 atoms): 1,477 to 3,860 s each on 32 vCPUs (AMD EPYC, Intel Xeon).", "def2-TZVPD single points in PySCF, in three functionals in SMD water, 6 runs (47 to 55 atoms): 694 to 2,246 s each on 16 vCPUs (AMD EPYC, Intel Xeon).", "a search by a learned potential (OrbMol-v2, with a cheap continuum), with single points and forces by B3LYP-D4 in C-PCM water in PySCF, 2 runs (27 atoms): 966 to 1,008 s each on 16 vCPUs (AMD EPYC).", "relaxation of the likeliest forms by B3LYP-D4 in C-PCM water, in PySCF, 3 runs (27 atoms): 239 to 2,015 s each on 16 vCPUs (AMD EPYC).", "def2-TZVPD single points in PySCF, in four functionals in SMD water, and in ωB97M-V also in C-PCM and a vacuum, 4 runs (27 atoms): 798 to 1,046 s each on 8 vCPUs (AMD EPYC, Intel Xeon).", "relaxation with outer waters by B3LYP-D4 in C-PCM water, in PySCF (63 atoms): 1,616 s on 32 vCPUs (AMD EPYC).", "def2-TZVPD single points in PySCF, in three functionals in SMD water (63 atoms): 1,826 s on 32 vCPUs (AMD EPYC)."]}